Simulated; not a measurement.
{"formula": "Ca3SbP", "space_group": "Cmcm", "property": "band gap under pressure", "method": {"name": "r²SCAN+rVV10, from cells of slightly less and more volume with the shape and atoms relaxed, at 0 K", "program": "dft", "known_error": "In our tests of r²SCAN on nine mostly stiff crystals without moments, the gap's dE/d ln V was on average 1.0 eV from the measured one and its dE/dP 7 meV per GPa, though a soft crystal's error per GPa can be many times that."}, "notes": ["The slopes leave out spin–orbit coupling, which can change them.", "The remaining notes are on the crystal's structure and ground state.", "Without spin–orbit coupling, a narrow gap in r²SCAN+rVV10 of a compound of Sb, Te, Hg or Tl can be too wide as well as too narrow."], "caution": "Some of these results are doubtful; see the notes after them.", "values": {"gap_slope_with_pressure_meV_per_GPa": -7.4, "gap_slope_with_log_volume_eV": 0.32, "least_direct_gap_slope_with_log_volume_eV": -0.35, "hydrostatic_bulk_modulus_GPa": 43.7}, "structure": {"cell": {"a": 4.317, "b": 13.891, "c": 9.914}, "sites": [["Ca", "4c", 0, 0.0904, 0.25], ["Ca", "8f", 0, 0.3656, 0.0567], ["Sb", "4c", 0, 0.7503, 0.25], ["P", "4a", 0, 0, 0]], "relaxed_in": "r²SCAN+rVV10", "starting_structure": "a calculated one from the Alexandria database"}, "ground_state": {"method": "r²SCAN+rVV10", "program": "dft", "energy_above_hull_meV_per_atom": 29, "band_gap_eV": 0.79, "band_gap_with_spin_orbit_eV": 0.76, "magnetic_order": "none"}, "notes_on_the_results": {"notes": ["With 2% less and more volume (steps of 0.02 in ln V), and the shape and atoms relaxed, the pressure changes by +0.91 and −0.84 GPa, which is a bulk modulus of 43.7 GPa. Each 1% of volume changes a by 0.32%, b by 0.40% and c by 0.29%.", "The r²SCAN+rVV10 gap changes by −8 meV when squeezed and by +5 meV when stretched, so dE/d ln V is 0.32 eV and dE/dP is −7.4 meV per GPa.", "The least direct gap changes by +5 meV when squeezed and by −8 meV when stretched, so its dE/d ln V is −0.35 eV and its dE/dP is 7.9 meV per GPa.", "A slope of under 1 eV in the volume is within the method's error, so even its sign is unsure.", "The remaining notes are on the crystal's structure and ground state.", "The crystal lies 29 meV per atom above another structure of this formula, one from Alexandria in space group Pnma."]}, "run_times": {"this_property": ["r²SCAN+rVV10 relaxation in a fixed cell, 8 runs (10 atoms, 144 k-points): from 5 s (3 steps) to 18 s (4 steps) on 16 vCPUs, summing to 99 s.", "r²SCAN+rVV10 single point with band energies, 3 runs (10 atoms, 96 k-points, bands at 54 k-points): 11 to 19 s each on 16 vCPUs, summing to 43 s.", "Together these used 38 vCPU-minutes."]}}